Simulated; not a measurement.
{"material": "amorphous Ti₆₁Si₂₇P₁₂", "family": "amorphous metals", "design": {"base": "Ti", "second": "P", "second_percent": 12, "third": "Si", "third_percent": 27, "fourth": null, "fourth_percent": 0}, "nominal_atomic_percent": {"P": 12.0, "Si": 27.0, "Ti": 61.0}, "method": "One cell of this glass, which learned potentials quenched from the melt and DFT then relaxed. One cell's values scatter about the glass's. So fast a quench leaves more disorder than a real glass has, and the composition may really crystallise or unmix. VASP then calculated the cells in r²SCAN at one k-point, without spin. A cell counts as relaxed if no force is over 0.15 eV/Å. For the moduli, our DFT code relaxed the atoms of this cell further, to a tolerance of 0.01 eV/Å, in r²SCAN at one k-point, at VASP's volume and with spin treated as in VASP. No atom moved by more than 0.07 Å. Our DFT code then relaxed the atoms again under each of six strains, at ±1%. A cell gives no moduli if an atom then moves by over 0.15 Å. One k-point is coarse for a metal, so a finer mesh could move the moduli either way. The moduli are Voigt's averages, an upper bound. Neighbours are counted within the mean of their solid-angle shells (but within 0.4 Å of the sum of their covalent radii for a pair of B or P with B, Si, P or Ge), and their means are over the atoms. The mean bond length averages each kind of bond's median. The formation energy is from the elements' crystals and molecules, whose runs had their own cutoff and k-meshes, with no correction.", "check_against_measurements": {"summary": "Against measurements on amorphous metals, this method's mean error, and its root-mean-square error in a change, were: density 3% high and 9% (31 cases); Young's modulus 9% low and 17% (58 cases, and 2 with no value). Over amorphous materials of all sorts, they were 1% high and 2% for 50 bond lengths, and 1% high and 13% for 53 coordination numbers. No formation energy or thermal conductivity was compared. Magnetisations were compared almost only for alloys rich in Fe, Co and Ni. The spins start parallel, so a dilute alloy can keep a moment here and really be no ferromagnet, as Co₄₅Y₅₅ did, with 0.12 T. Moduli for which DFT relaxed the atoms under strain, as here, weren't compared with measurements. In those that were, a learned potential proposed how the atoms shift, which relaxes them less fully, and so gives stiffer values. So this record's method is probably further below measured moduli, on average, than that comparison shows.", "properties": {"density": {"bar": "missed, with an error in a change of 9%, against a bar of 5.5% and 80% for predicting no change", "least_change_taken_as_resolved": "10%"}, "Young's modulus": {"bar": "unchecked", "least_change_taken_as_resolved": "22%"}}}, "atoms_in_the_cell": {"P": 12, "Si": 27, "Ti": 61}, "density_g_per_cm3": 4.365, "youngs_modulus_gpa": 138.42, "mean_coordination": 11.6, "mean_bond_length_angstrom": 2.788, "formation_energy_ev_per_atom": -0.674, "bulk_modulus_gpa": 133.041, "shear_modulus_gpa": 52.171, "failures": [], "structure_from_the_learned_potential": {"cubic_cell_side_angstrom": 11.579, "positions_angstrom": {"P": [[1.284, 10.773, 10.74], [10.413, 5.861, 4.104], [7.947, 3.145, 3.71], [3.145, 3.504, 4.864], [0.424, 5.833, 0.11], [8.1, 2.641, 8.399], [2.004, 3.114, 0.031], [0.14, 2.576, 3.243], [5.571, 8.783, 0.676], [2.476, 0.121, 2.174], [10.632, 1.014, 6.011], [8.715, 7.699, 1.797]], "Si": [[3.865, 0.492, 8.935], [4.906, 8.306, 9.858], [5.621, 1.627, 11.025], [4.798, 2.018, 2.16], [10.86, 1.325, 9.809], [11.166, 5.947, 9.187], [1.533, 3.261, 8.273], [10.332, 8.661, 0.257], [2.988, 7.14, 9.138], [0.064, 9.825, 8.802], [6.807, 6.821, 3.218], [7.501, 7.055, 9.875], [7.787, 0.121, 1.082], [2.274, 9.171, 6.343], [0.546, 4.837, 6.747], [5.213, 10.266, 4.157], [8.943, 3.931, 0.23], [4.892, 5.39, 2.249], [2.142, 7.988, 2.006], [7.912, 10.866, 9.686], [5.517, 5.842, 6.19], [5.744, 1.445, 5.886], [11.238, 9.396, 3.661], [8.773, 4.334, 6.927], [1.995, 0.005, 5.897], [8.837, 8.96, 6.691], [10.023, 11.066, 2.183]], "Ti": [[1.275, 0.602, 8.371], [8.873, 4.907, 9.312], [2.437, 2.782, 2.526], [1.0, 7.424, 7.697], [4.404, 10.774, 6.692], [1.111, 4.801, 4.199], [4.254, 7.861, 7.037], [8.493, 1.692, 10.6], [7.086, 10.857, 5.999], [8.658, 5.207, 2.443], [2.581, 9.854, 3.877], [3.564, 2.036, 6.889], [6.716, 6.319, 0.625], [6.682, 9.162, 8.268], [3.244, 9.602, 0.333], [10.144, 10.907, 11.081], [3.143, 4.962, 7.013], [3.93, 3.041, 9.368], [0.355, 1.29, 0.816], [6.339, 0.964, 8.367], [2.259, 5.49, 1.729], [10.222, 3.532, 4.921], [7.254, 9.517, 2.748], [7.591, 6.654, 7.369], [11.247, 7.145, 2.136], [8.199, 1.947, 5.915], [9.558, 11.418, 7.913], [3.931, 6.791, 0.107], [0.977, 8.032, 10.727], [7.825, 5.33, 4.993], [9.63, 6.339, 11.459], [9.308, 10.911, 4.721], [4.369, 3.858, 0.321], [5.461, 10.685, 10.456], [10.205, 6.479, 6.62], [9.687, 8.252, 9.126], [7.839, 9.109, 11.465], [6.453, 8.209, 5.299], [0.437, 0.29, 3.776], [6.632, 3.81, 10.224], [11.299, 3.693, 10.548], [3.699, 5.975, 4.391], [6.772, 0.875, 3.516], [2.786, 9.727, 8.958], [5.208, 5.837, 9.065], [1.156, 7.46, 4.635], [2.099, 5.114, 10.084], [4.596, 8.021, 2.752], [6.142, 3.719, 7.331], [11.171, 4.336, 1.784], [10.56, 2.802, 7.819], [1.131, 2.466, 5.706], [3.746, 0.951, 4.255], [3.103, 0.826, 11.433], [0.654, 10.035, 1.411], [5.515, 3.516, 4.301], [9.15, 7.959, 4.281], [11.4, 9.798, 6.207], [9.502, 2.043, 2.136], [5.153, 11.095, 1.668], [6.976, 2.837, 1.38]]}}, "structure_relaxed_by_dft": {"cubic_cell_side_angstrom": 11.55, "positions_angstrom": {"P": [[1.229, 10.766, 10.765], [10.399, 5.832, 4.09], [7.949, 3.107, 3.714], [3.15, 3.518, 4.819], [0.406, 5.8, 0.109], [8.126, 2.616, 8.371], [2.05, 3.075, 11.517], [0.122, 2.538, 3.146], [5.552, 8.756, 0.642], [2.424, 0.105, 2.159], [10.616, 1.032, 6.007], [8.682, 7.671, 1.785]], "Si": [[3.828, 0.47, 8.861], [4.932, 8.26, 9.787], [5.67, 1.615, 11.018], [4.782, 1.984, 2.106], [10.903, 1.239, 9.752], [11.136, 5.875, 9.214], [1.596, 3.247, 8.172], [10.287, 8.683, 0.237], [2.98, 7.107, 9.115], [0.034, 9.824, 8.84], [6.801, 6.84, 3.239], [7.49, 7.002, 9.836], [7.7, 0.154, 1.029], [2.295, 9.124, 6.373], [0.598, 4.851, 6.652], [5.219, 10.233, 4.146], [8.923, 3.956, 0.252], [4.901, 5.384, 2.257], [2.13, 7.933, 2.084], [7.833, 10.925, 9.719], [5.52, 5.811, 6.049], [5.738, 1.449, 5.862], [11.209, 9.356, 3.704], [8.765, 4.294, 6.906], [1.985, 11.527, 5.825], [8.834, 8.942, 6.716], [9.822, 10.954, 2.281]], "Ti": [[1.3, 0.595, 8.249], [8.848, 4.835, 9.305], [2.427, 2.766, 2.48], [0.943, 7.417, 7.744], [4.391, 10.732, 6.653], [1.147, 4.765, 4.082], [4.3, 7.826, 7.053], [8.559, 1.753, 10.591], [7.082, 10.845, 6.019], [8.63, 5.208, 2.446], [2.605, 9.823, 3.874], [3.563, 2.044, 6.835], [6.69, 6.32, 0.63], [6.672, 9.16, 8.257], [3.213, 9.573, 0.382], [9.96, 10.976, 11.219], [3.177, 4.986, 6.972], [3.988, 3.061, 9.294], [0.413, 1.288, 0.758], [6.312, 0.995, 8.349], [2.28, 5.439, 1.654], [10.206, 3.494, 4.872], [7.29, 9.539, 2.745], [7.571, 6.634, 7.321], [11.199, 7.155, 2.134], [8.183, 1.937, 5.927], [9.514, 11.431, 7.922], [3.885, 6.797, 0.08], [0.992, 7.992, 10.789], [7.84, 5.311, 4.972], [9.614, 6.345, 11.422], [9.27, 10.876, 4.77], [4.394, 3.844, 0.311], [5.397, 10.642, 10.394], [10.183, 6.449, 6.636], [9.707, 8.169, 9.11], [7.797, 9.057, 11.393], [6.466, 8.223, 5.33], [0.367, 0.284, 3.771], [6.612, 3.867, 10.212], [11.279, 3.632, 10.555], [3.599, 6.086, 4.316], [6.75, 0.878, 3.499], [2.763, 9.696, 9.041], [5.198, 5.82, 9.037], [0.981, 7.367, 4.779], [2.073, 5.058, 10.008], [4.631, 8.032, 2.702], [6.142, 3.731, 7.346], [11.08, 4.378, 1.808], [10.594, 2.809, 7.81], [1.143, 2.445, 5.652], [3.755, 0.949, 4.224], [3.114, 0.797, 11.369], [0.572, 9.997, 1.465], [5.511, 3.517, 4.286], [9.154, 7.944, 4.286], [11.399, 9.743, 6.244], [9.458, 2.018, 2.066], [5.147, 11.049, 1.661], [6.921, 2.959, 1.401]]}}, "run_times": ["tight r²SCAN relaxation in our DFT code, 6 runs (100 atoms): 16 to 43 s each on 16 vCPUs (AMD EPYC).", "r²SCAN relaxations in our DFT code at a strain of each sign, 24 runs (100 atoms): 41 to 127 s each on 16 vCPUs (AMD EPYC, Intel Xeon)."]}